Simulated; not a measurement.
{"formula": "MoSi2O6", "space_group": "C2/c", "property": "relaxed structure and formation energy", "method": {"name": "r²SCAN+U (U = 2.7 eV on Mo)", "program": "dft", "known_error": "On oxides and halides with a U in our tests, it missed measured formation enthalpies by 0.03 eV per atom and volumes by 1% on average. Its competing phases and elements may have used any of our builds. Put on one zero, their energies agreed within 0.13 meV per atom in nine of ten, but about one magnetic run in fifty ended in another state."}, "notes": ["DFT took every step of the relaxation. No distortion of lower symmetry was looked for, except any that an order of spins or orbitals brings, so the crystal may be unstable against one.", "The hull is built from a list of measured and predicted phases of these elements, in the same method. Most of those were relaxed by a learned potential and then loosely by DFT, which in a few left the potential's cell as it was.", "The energies of the metals with a U, and of O₂, F₂ and Cl₂, each have a shift that is fitted to measured formation enthalpies.", "A label such as O1 counts that element's sites, in the structure's order.", "The formation energy is relative to Mo's fitted energy, diamond Si and O₂'s fitted energy.", "The gap in r²SCAN+U may be too narrow, but a U on Mo or W can also open a gap in a crystal that is really a metal.", "r²SCAN+U can choose the wrong magnetic order, or give one to a crystal that really has none."], "caution": "Some of these results are doubtful; see the notes after them.", "values": {"formation_energy_eV_per_atom": -2.68, "energy_above_hull_meV_per_atom": 85, "band_gap_eV": 1.45, "gap_is_direct": false, "least_direct_gap_eV": 1.47, "density_g_per_cm3": 3.73, "volume_Å3_per_atom": 12.29, "magnetic_order": "ferromagnetic", "kind_of_order_is_decided_in_this_method": false, "net_moment_μB_per_formula_unit": 2.0, "dimensions_of_bonding": 3, "is_polar": false, "nearest_neighbours_Å": {"Si–O": 1.6, "Mo–O": 1.95}, "neighbours": {"Mo": "6 O (2 at 1.95, 2 at 2.02 and 2 at 2.18 Å) [MoO₆ octahedron, uneven bonds, angles 76 to 101°]", "Si": "4 O (1 at 1.60, 2 at 1.61 and 1 at 1.67 Å) [SiO₄ tetrahedron, angles 105 to 113°]", "O1": "1 Si at 1.67 Å and 2 Mo at 2.02 and 2.18 Å", "O2": "1 Si at 1.60 Å and 1 Mo at 1.95 Å (Si–O–Mo 146°)", "O3": "2 Si at 1.61 Å (144° apart)"}, "shortest_distances_of_other_pairs_Å": {"Si–Si": 3.06, "Mo–Si": 3.24, "Mo–Mo": 3.31}, "lowest_mixture_of_other_formulas": [{"formula": "SiO2", "space_group": "P3_221", "share_of_atoms": 0.667, "formation_energy_eV_per_atom": -3.12, "structure_is_from": "the Materials Project"}, {"formula": "MoO2", "space_group": "P4_2/mnm", "share_of_atoms": 0.333, "formation_energy_eV_per_atom": -2.052, "structure_is_from": "the Materials Project"}], "energy_above_that_mixture_meV_per_atom": 85, "lower_form_from_a_second_start": {"space_group": "C2/c", "cell": {"a": 9.689, "b": 8.788, "c": 5.366, "beta": 109.26}, "sites": [["Mo", "4e", 0, 0.0969, 0.25], ["Si", "8f", 0.1967, 0.4144, 0.2309], ["O", "8f", 0.1225, 0.0756, 0.6572], ["O", "8f", 0.1357, 0.2433, 0.1947], ["O", "8f", 0.1426, 0.4979, 0.4513]]}}, "structure": {"cell": {"a": 9.721, "b": 9.066, "c": 5.367, "beta": 110.74}, "sites": [["Mo", "4e", 0, 0.107, 0.25], ["Si", "8f", 0.1939, 0.4188, 0.2473], ["O", "8f", 0.1233, 0.0643, 0.6337], ["O", "8f", 0.1399, 0.2508, 0.2092], ["O", "8f", 0.1386, 0.498, 0.4642]], "relaxed_in": "r²SCAN+U (U = 2.7 eV on Mo)", "before_relaxation": {"source": "a calculated one from the Alexandria database", "space_group": "C2/c", "cell": {"a": 9.857, "b": 9.184, "c": 5.43, "beta": 110.44}, "sites": [["Mo", "4e", 0, 0.1074, 0.25], ["Si", "8f", 0.195, 0.4191, 0.248], ["O", "8f", 0.123, 0.0647, 0.6354], ["O", "8f", 0.1407, 0.2521, 0.2103], ["O", "8f", 0.1405, 0.4989, 0.465]]}}, "notes_on_the_results": {"notes": ["A second start reached a lower form with another magnetic state, so the kind of order isn't decided.", "Through its 6 O, Mo shares edges with 2 Mo, and corners with 6 Si. Through its 4 O, Si shares corners with 3 Mo and 2 Si (Si–O–Si 144°).", "Started from a learned potential's guess instead, DFT relaxes the crystal into another form, with space group C2/c and 11.98 Å³ per atom, which is 5 meV per atom lower. That form is antiferromagnetic, with moments of up to 1.04 μB within atomic spheres.", "Neighbours in that form: Mo has 6 O (2 at 1.93, 2 at 2.08 and 2 at 2.12 Å) [MoO₆ octahedron, angles 82 to 96°]. Si has 4 O at 1.60 to 1.66 Å [SiO₄ tetrahedron, angles 106 to 113°]. O1 has 1 Si at 1.66 Å and 2 Mo at 2.08 and 2.12 Å. O2 has 1 Si at 1.60 Å and 1 Mo at 1.93 Å (Si–O–Mo 148°). O3 has 2 Si at 1.61 and 1.62 Å (144° apart). The shortest Si–Si distance is 3.08 Å, Mo–Mo 3.18 Å and Mo–Si 3.32 Å.", "The other values and the later notes are of the crystal, and not of that form.", "Another structure of this formula, one from the Materials Project in space group C2/c too but with its atoms arranged differently, lies 5 meV per atom below the crystal. That structure has a formation energy of −2.685 eV per atom and 12.0 Å³ per atom, and is listed with 18 atoms in its primitive cell. On its own mesh of k-points, that structure's gap is 1.8 eV in r²SCAN+U (a full calculation may find another magnetic order, and a gap that differs by about 1 eV).", "Occupations of the d shells' natural orbitals, out of 1 for each spin, with U = 2.7 eV on Mo: Mo, majority 0.98 × 2, 0.33 × 2, 0.28 and minority 0.30 × 2, 0.20, 0.15, 0.14.", "The electrons with a U may settle in several states, and this is the lowest that a search found in this cell.", "The band gap is indirect, from a point near k = (0, 0.3, 0) to a point near k = (0, 0.57, 0). At their nearest, the two edges' k-points lie 0.19 Å⁻¹ apart. Both edges of the gap belong to the majority spin. The least direct gap within one spin lies at a point near k = (0, 0.42, 0). Here k is in the reciprocal axes of the conventional cell.", "A U works against bonds between atoms of Mo or W, and favours moments in their place. In our tests the U stretched the Mo–Mo pairs of four halides 0.6 to 0.7 Å beyond their measured lengths, which r²SCAN alone missed by 0.2 to 0.3. It stretched two other crystals' by 0.2, and left several as they were. In this crystal, atoms of Mo or W have moments, and their polyhedra share edges or faces. Not all such neighbours really bond. But if these do, their moments, their couplings and the gap may be false, and a form with shorter bonds may be more stable. An oxide may also seem much more stable than it is: of 36 with such moments, the U lowered the energy above the hull in 28, and by over 100 meV per atom in 11."]}, "run_times": {"relaxation_and_ground_state": ["The learned potential PET-MAD, first guess at the structure, which DFT may not use (18 atoms): 14 s on 4 vCPUs (AMD EPYC).", "r²SCAN+U single point, 25 runs (18 atoms): from 7 s (45 k-points, light settings) to 73 s (48 k-points, spin-polarised) on 4 vCPUs, summing to 7.3 min.", "r²SCAN+U single point, 23 runs (spin-polarised): from 7 s (36 atoms, 3×3×3 k-mesh, light settings) to 80 s (72 atoms, 48 k-points) on 16 vCPUs, summing to 6.0 min.", "r²SCAN+U search for the lowest filling of the orbitals, 4 runs (18 atoms, 12 k-points, spin-polarised, light settings): 7 s to 3.8 min each on 4 vCPUs, summing to 5.0 min.", "r²SCAN+U relaxation, 5 runs (18 atoms, spin-polarised): from 6 s (45 k-points, 2 steps) to 21 s (108 k-points, 9 steps) on 16 vCPUs (AMD EPYC), summing to 65 s.", "r²SCAN+U single point with band energies, 2 runs (18 atoms, 192 k-points, spin-polarised): 18 s (bands at 21 k-points) and 20 s (bands at 107 k-points) on 16 vCPUs.", "Together these used 2.9 vCPU-hours."]}}